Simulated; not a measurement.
{"formula": "CsMnF3", "space_group": "Pm-3m", "property": "orbital make-up of the electronic states", "method": {"name": "r²SCAN+U (U = 1.7 eV on Mn), with Löwdin's projections of the states", "program": "our DFT code", "known_error": "In our tests on eleven compounds of Cr to Ni, VASP's U, which acts on other orbitals than our DFT code's, gave the d states 1 to 9 points more of the valence edge, in one made the lowest empty state another band's, and moved the d states' centre up by up to 0.4 eV and the anion's p down by up to 0.6 in the five where those were compared, while another choice of orbitals often changes a share by 10 to 60% of itself."}, "notes": ["Our DFT code projects the states on free atoms' orbitals, made orthogonal by Löwdin's method, and our own script averages over energy, so counts and shares are approximate.", "A shell's centre is the mean energy of the middle 80% of its filled states, over all its element's atoms, and its marks are the means around their 10% and 90% points. Its count includes its share of the bonds, so a formally empty shell has one too.", "What a shell has below the lowest energy that is counted, as in the 2s bands of N, O and F, is left out, so its count can be short.", "Energies are from the valence-band top, and states are counted down to −12 eV, or −17 for Cs 5p. A shell may have gaps between its marks, so its centre is a mean and needn't be a level. Weight in a distant band can pull a mark far out, and the centre too.", "The U lowers the filled states of the shell that it acts on and raises the empty ones, so these figures depend on its size.", "The shares of the highest filled and the lowest empty state are means over any states that are degenerate with them. Those within 0.3 eV can differ, since a flatter band nearby can outweigh that state.", "The empty d shell of Cs isn't projected on, so the other atoms' shares take in part of that weight.", "These states are calculated without spin–orbit coupling, which would split Cs 5p.", "The remaining notes are on the crystal's structure and ground state.", "In our tests on five chlorides and bromides, the gap in r²SCAN with a U was up to 1.5 eV too narrow. We have tested no fluoride, whose gap may be several eV too narrow.", "r²SCAN+U can choose the wrong magnetic order, or give one to a crystal that really has none."], "caution": "Some of these results are doubtful; see the notes after them.", "values": {"filled_shells": {"Cs 5p": {"electrons_per_atom": 5.9, "centre_eV": -6.08, "lower_mark_eV": -6.6, "upper_mark_eV": -3.8}, "Mn 3d": {"electrons_per_atom": 5.1, "centre_eV": -1.45, "lower_mark_eV": -4.3, "upper_mark_eV": 0.0}, "F 2p": {"electrons_per_atom": 5.8, "centre_eV": -3.24, "lower_mark_eV": -4.9, "upper_mark_eV": -2.0}}, "shares_within_0.3_eV_of_the_valence_band_top_percent": {"Mn 3d": 71, "F 2p": 26, "the rest": 3}, "shares_within_0.3_eV_of_the_conduction_band_bottom_percent": {"F 2p": 2, "the rest": 98}, "shares_of_the_highest_filled_state_percent": {"Mn 3d": 69, "F 2p": 29, "the rest": 2}, "shares_of_the_lowest_empty_state_percent": {"F 2p": 1, "the rest": 99}}, "structure": {"cell": {"a": 4.333}, "sites": [["Cs", "1a", 0, 0, 0], ["Mn", "1b", 0.5, 0.5, 0.5], ["F", "3c", 0, 0.5, 0.5]], "relaxed_in": "r²SCAN+U (U = 1.7 eV on Mn)", "starting_structure": "a calculated one from the Materials Cloud three-dimensional crystals database, as copied in the data set Massive Atomic Diversity"}, "ground_state": {"method": "r²SCAN+U", "program": "our DFT code", "energy_above_hull_meV_per_atom": 0, "magnetic_order": "antiferromagnetic"}, "notes_on_the_results": {"notes": ["The highest energy at which Cs 5p holds most of the states is −5.64 eV, and the next band begins 0.15 eV above that.", "The rest of the states lies in shells that aren't named, such as most elements' outer s, or in no orbital, as between the atoms. At the conduction-band bottom it is so large that the named shells are a poor description. Most metals' empty p shells aren't projected on, so their neighbours' counts and shares take in part of that weight."]}, "run_times": {"this_property": ["Our DFT code, r²SCAN+U single point with density of states (10 atoms, 5×5×5 k-mesh, 11×11×11 k-mesh for the density of states, spin-polarised): 10 s on 16 vCPUs (AMD EPYC)."]}}